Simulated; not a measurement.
{"formula": "Mg6AgIn", "space_group": "P-6m2", "property": "Bader charges", "method": {"name": "r²SCAN, with Bader's analysis of the density", "program": "our DFT code", "known_error": "In our tests on over 100 crystals, our DFT code's and VASP's mean charges of an element differed by 0.01 e in the median, and by about 0.3 e at most, in perchlorates, where our DFT code's match a calculation with all the electrons."}, "notes": ["A Bader charge is not an oxidation state: in a salt it's usually smaller, and in an alloy it also counts how the atoms share the space.", "Our own script averages the atoms' charges, and gives any maximum of the density on a bond between two like atoms of a non-metal or metalloid to those atoms.", "Electrons between the atoms, as in an electride, count as an atom's unless the density has a maximum there."], "structure": {"cell": {"a": 6.265, "c": 4.927}, "sites": [["Mg", "3j", 0.5005, 0.4995, 0], ["Mg", "3k", 0.8387, 0.1613, 0.5], ["Ag", "1a", 0, 0, 0], ["In", "1d", "1/3", "2/3", 0.5]], "relaxed_in": "r²SCAN", "starting_structure": "a calculated one from the Open Quantum Materials Database"}, "values": {"mean_charges_e": {"Mg": 1.26, "Ag": -3.95, "In": -3.6}, "mean_basin_volumes_Å3": {"Mg": 9.4, "Ag": 55.1, "In": 55.7}}, "ground_state": {"method": "r²SCAN", "program": "our DFT code", "energy_above_hull_meV_per_atom": 19, "magnetic_order": "none"}, "run_times": {"this_property": ["Our DFT code, r²SCAN single point with Bader charges (8 atoms, 640 k-points): 27 s on 4 vCPUs (AMD EPYC)."]}}